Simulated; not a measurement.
{"formula": "HgCr2S4", "space_group": "Fd-3m", "property": "infrared spectrum", "method": {"name": "r²SCAN, from the harmonic vibrations at Γ and the Born charges, with those charges from Berry phases, and with the electronic permittivity in HSE06", "program": "dft", "known_error": "In our tests of r²SCAN on 200 measured infrared and Raman lines of 41 crystals, half of the frequencies were within 1.6% and nine in ten within 7%, soft ones worst, but no intensity was compared with a measurement; none of those tests was on a magnet."}, "notes": ["By symmetry, the optical modes are A1g + Eg + 3T2g, seen in Raman spectra alone; 4T1u, seen in infrared spectra alone; and 2A2u + 2Eu + T1g + 2T2u, seen in neither.", "Only a few kinds of bond are examined in naming a mode's motion, so it may also stretch others.", "The lines are at their harmonic, transverse frequencies. Stability away from Γ wasn't calculated. Intensities are areas, averaged over directions and for a mole of the formula as it's written. A relative one has the largest as 100, and is null where symmetry forbids the line. Only the main shares of the kinetic energy are given.", "The values leave out spin–orbit coupling.", "The remaining notes are on the crystal's structure and ground state.", "r²SCAN can choose the wrong magnetic order, or give one to a crystal that really has none."], "caution": "The crystal's structure or ground state is in some doubt; see the notes after the results.", "values": {"infrared_active_lines": 4, "strongest_line_cm-1": 318, "its_intensity_km_per_mol": 1355, "total_intensity_km_per_mol": 1973, "highest_polar_longitudinal_frequency_cm-1": 376, "lines": [{"frequency_cm-1": 64, "symmetry": "T2g", "relative_intensity": null, "raman_active": true, "kinetic_energy": "Hg 97%"}, {"frequency_cm-1": 73, "symmetry": "T1u", "relative_intensity": 6, "raman_active": false, "kinetic_energy": "Hg 47%, S 27%, Cr 26%"}, {"frequency_cm-1": 132, "symmetry": "T2u", "relative_intensity": null, "raman_active": false, "kinetic_energy": "Cr 55%, S 45%"}, {"frequency_cm-1": 207, "symmetry": "Eu", "relative_intensity": null, "raman_active": false, "kinetic_energy": "Cr 78%, S 22%"}, {"frequency_cm-1": 234, "symmetry": "T1u", "relative_intensity": 8, "raman_active": false, "kinetic_energy": "Cr 63%, S 31%"}, {"frequency_cm-1": 234, "symmetry": "T1g", "relative_intensity": null, "raman_active": false, "kinetic_energy": "S 100%"}, {"frequency_cm-1": 252, "symmetry": "Eg", "relative_intensity": null, "raman_active": true, "kinetic_energy": "S 100%"}, {"frequency_cm-1": 267, "symmetry": "T2g", "relative_intensity": null, "raman_active": true, "kinetic_energy": "S 99%"}, {"frequency_cm-1": 293, "symmetry": "Eu", "relative_intensity": null, "raman_active": false, "kinetic_energy": "S 78%, Cr 22%", "motion": "stretches Cr–S"}, {"frequency_cm-1": 296, "symmetry": "T2u", "relative_intensity": null, "raman_active": false, "kinetic_energy": "S 55%, Cr 45%", "motion": "stretches Cr–S"}, {"frequency_cm-1": 303, "symmetry": "A2u", "relative_intensity": null, "raman_active": false, "kinetic_energy": "Cr 88%"}, {"frequency_cm-1": 318, "symmetry": "T1u", "relative_intensity": 100, "raman_active": false, "kinetic_energy": "Cr 51%, S 49%", "motion": "stretches Cr–S"}, {"frequency_cm-1": 331, "symmetry": "T2g", "relative_intensity": null, "raman_active": true, "kinetic_energy": "S 98%", "motion": "stretches Hg–S and Cr–S"}, {"frequency_cm-1": 358, "symmetry": "T1u", "relative_intensity": 31, "raman_active": false, "kinetic_energy": "S 64%, Cr 36%", "motion": "stretches Cr–S"}, {"frequency_cm-1": 375, "symmetry": "A2u", "relative_intensity": null, "raman_active": false, "kinetic_energy": "S 88%", "motion": "stretches Cr–S and Hg–S"}, {"frequency_cm-1": 382, "symmetry": "A1g", "relative_intensity": null, "raman_active": true, "kinetic_energy": "S 100%", "motion": "stretches Hg–S"}]}, "structure": {"origin_choice": 2, "cell": {"a": 10.295}, "sites": [["Hg", "8a", 0.125, 0.125, 0.125], ["Cr", "16d", 0.5, 0.5, 0.5], ["S", "32e", 0.2658, 0.2658, 0.2658]], "relaxed_in": "r²SCAN", "starting_structure": "a calculated one from the Materials Project"}, "ground_state": {"method": "r²SCAN", "program": "dft", "energy_above_hull_meV_per_atom": 0, "magnetic_order": "ferromagnetic"}, "notes_on_the_results": {"notes": ["The DFT code puts the error of ε∞ from its k-points at 0.27, or 3.2% of its mean, which is within the 5% that we allow. In our tests HSE06's electronic permittivity was 5% below the measured one in MnO, and 7 to 25% below PBEsol+U's in four oxides.", "The Born charges, as means over directions and each element's atoms, are 2.69 for Hg, 2.26 for Cr and −1.80 for S. A line's dipole needn't follow from the mean Born charges, since their principal values run from 1.57 to 3.63 for Cr. A flat surface's strongest phonon polariton, at which the permittivity is −1, lies at 373 cm⁻¹, and most of its motion is that of lines of higher frequency than the one at 318 cm⁻¹.", "The remaining notes are on the crystal's structure and ground state.", "The gap depends on the magnetic order: on the k-points of the final runs in r²SCAN, an order with opposed spins at +12.2 meV per Cr has a gap about 0.8 eV wider than the given order's.", "Without a U, the gap in r²SCAN of a compound with moments on an open d shell can be several times too narrow."]}, "run_times": {"this_property": ["r²SCAN finite-difference Γ-point phonons with their ground state (14 atoms, 5×5×5 k-mesh, spin-polarised): 50 s on 16 vCPUs (AMD EPYC).", "r²SCAN single point with Berry-phase polarisation (14 atoms, 5×5×5 k-mesh, spin-polarised): 76 s on 4 vCPUs (Intel Xeon).", "r²SCAN single point with Berry-phase polarisation, 4 runs (14 atoms, 5×5×5 k-mesh, spin-polarised): 66 s to 2.2 min each on 16 vCPUs, summing to 7.6 min.", "HSE06 single point (14 atoms, 3×3×3 k-mesh, spin-polarised): 32 s on 16 vCPUs (AMD EPYC).", "HSE06 DFPT permittivity and Born charges with their ground state (14 atoms, 3×3×3 k-mesh, 6×6×6 k-mesh for the field's response in a reduced basis, 2×2×2 k-mesh for the exact exchange in that response, spin-polarised): 7.2 min on 32 vCPUs (AMD EPYC).", "Together these used 6.3 vCPU-hours."]}}